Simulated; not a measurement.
{"formula": "C7H11ClN2OS", "space_group": "C2", "property": "band gap", "method": {"name": "HSE06, without phonons or spin–orbit coupling, but for the values that name the coupling", "program": "dft", "known_error": "In our tests on crystals of molecules or rare-gas atoms, HSE06's gap was 2 to 4.6 eV narrower than our G₀W₀'s and 3.8 narrower than one measured band gap, though 0.3 above one edge of absorption."}, "notes": ["HSE06's band edges were sought on its k-mesh, at points where the ground state's bands lie at or near their edges, and where its own levels pointed to a narrower gap. So a place that symmetry doesn't fix is usually taken from those bands, and is only rough.", "Coordinates of k are in the reciprocal axes of the conventional cell."], "structure": {"cell": {"a": 17.075, "b": 8.317, "c": 6.54, "beta": 95.16}, "sites": [["C", "4c", 0.0306, 0, 0.2391], ["C", "4c", 0.029, 0.163, 0.2381], ["C", "4c", 0.0771, 0.3745, 0.7474], ["C", "4c", 0.0721, 0.7822, 0.7396], ["C", "4c", 0.0922, 0.0766, 0.7294], ["C", "4c", 0.1655, 0.3786, 0.8068], ["C", "4c", 0.2091, 0.2768, 0.6621], ["H", "4c", 0.0205, 0.7051, 0.74], ["H", "4c", 0.046, 0.4406, 0.8594], ["H", "4c", 0.064, 0.4295, 0.5961], ["H", "4c", 0.0776, 0.9146, 0.2282], ["H", "4c", 0.0744, 0.2513, 0.2225], ["H", "4c", 0.1016, 0.7594, 0.601], ["H", "4c", 0.112, 0.7582, 0.8763], ["H", "4c", 0.1681, 0.4089, 0.1005], ["H", "4c", 0.1845, 0.5037, 0.7877], ["H", "4c", 0.193, 0.3109, 0.5028], ["H", "4c", 0.2275, 0.7857, 0.3034], ["O", "4c", 0.185, 0.3242, 0.0088], ["N", "4c", 0.0479, 0.2091, 0.7435], ["N", "4c", 0.0452, 0.948, 0.742], ["S", "4c", 0.1906, 0.0632, 0.6965], ["Cl", "4c", 0.1127, 0.5771, 0.268]], "relaxed_in": "r²SCAN+rVV10", "starting_structure": "a measured one from the Crystallography Open Database"}, "values": {"band_gap_eV": 5.01, "gap_type": "indirect", "valence_top_at": "Γ", "conduction_bottom_at": "zone-boundary point k = (1, 0, 0)", "least_direct_gap_eV": 5.06, "least_direct_gap_at": "near k = (0.69, 0, 0.15)", "band_gap_with_spin_orbit_eV": 5.01}, "ground_state": {"method": "r²SCAN+rVV10", "program": "dft", "energy_above_hull_meV_per_atom": 208, "band_gap_eV": 4.15, "magnetic_order": "none"}, "notes_on_the_results": {"notes": ["Spin–orbit coupling doesn't change the gap in r²SCAN on this structure, and so is taken not to change HSE06's."]}, "run_times": {"this_property": ["HSE06 single point with band energies (46 atoms, 15 k-points, bands at 6 k-points): 43 s on 16 vCPUs (Intel Xeon).", "r²SCAN single point, 2 runs (46 atoms): 8 s (24 k-points) and 11 s (90 k-points) on 16 vCPUs (AMD EPYC).", "r²SCAN single point with band energies, 2 runs (46 atoms, 24 k-points): 29 s (bands at 65 k-points) and 29 s (bands at 21 k-points) on 16 vCPUs.", "r²SCAN+SOC single point with band energies (46 atoms, 24 k-points, with a search for the band edges over many further k-points): 2.2 min on 16 vCPUs (Intel Xeon).", "Together these used 67 vCPU-minutes.", "Of these, the runs added for a study of the band edges with spin–orbit coupling (methods run: r²SCAN, r²SCAN+SOC) used 55 vCPU-minutes.", "A calculation may also rest on runs that weren't added for it."]}}